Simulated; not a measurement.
{"formula": "BiPtSe", "space_group": "P2_13", "property": "electron–phonon coupling and superconductivity", "method": {"name": "Harmonic phonons and their coupling to the electrons by linear response in r²SCAN, without spin–orbit coupling, and then the isotropic Eliashberg equations, with an assumed μ* of 0.13, the conventional value (arXiv:cond-mat/9604124), which we take at the phonons' root mean square energy", "program": "dft", "known_error": "In our tests on 39 superconductors it gave 0.3 to 5.5 times the measured transition temperature, and typically 1.3 times, on 20 its λ was typically 1.5 times the value inferred from experiment, and a few metals that hardly superconduct, or don't, got transitions of up to 12 K."}, "notes": ["The mesh of phonons stands for a supercell 11 Å wide. The electrons' smearing of 0.4 eV, with which the phonons were calculated, can hide a weak charge-density wave. For the sums over the Fermi surface, the phonons and their coupling were interpolated onto a much denser mesh.", "Spin–orbit coupling is left out, which may matter with Bi and Pt.", "Our own script gets the gap at 0 K, which is Δ and not 2Δ, from the isotropic transition by Mitrović's fit, the coherence length from that gap, and the penetration depth from λ and the plasma energy, as means over directions for a crystal without defects."], "caution": "Some of these results are doubtful; see the notes after them.", "structure": {"cell": {"a": 6.505}, "sites": [["Bi", "4a", 0.3716, 0.3716, 0.3716], ["Pt", "4a", 0.0104, 0.0104, 0.0104], ["Se", "4a", 0.6201, 0.6201, 0.6201]], "relaxed_in": "r²SCAN", "starting_structure": "a calculated one from the Materials Project"}, "values": {"electron_phonon_coupling_lambda": 0.47, "lambda_by_the_element_that_moves": {"Bi": 0.16, "Pt": 0.17, "Se": 0.14}, "three_lowest_branches_share_of_lambda_percent": 12, "most_strongly_coupled_share_of_the_zone_that_gives_half_of_lambda_percent": 48, "superconducting_temperature_K": 0.59, "superconducting_temperature_at_other_mu_star_K": {"0.10": 1.1, "0.16": 0.27}, "superconducting_temperature_anisotropic_K": 0.67, "superconducting_temperature_by_mcmillans_formula_K": 0.69, "superconducting_temperature_by_allen_and_dynes_formula_K": 0.7, "superconducting_gap_meV": 0.09, "london_penetration_depth_nm": 70, "coherence_length_nm": 740, "sommerfeld_coefficient_with_phonon_enhancement_mJ_per_K2_per_mol_of_formula_units": 5.0, "states_of_both_spins_at_fermi_level_per_eV_per_atom": 0.48, "plasma_energy_eV": 3.4, "root_mean_square_fermi_speed_1e6_m_per_s": 0.46, "coupling_weighted_logarithmic_mean_phonon_energy_meV": 11, "coupling_weighted_root_mean_square_phonon_energy_meV": 14, "lambda_times_mean_square_phonon_energy_meV2": 87, "phonon_energy_below_which_half_of_lambda_lies_meV": 12, "highest_phonon_energy_meV": 21}, "measured": ["Measured on PtBiSe (C2, Pa-3): superconducting temperature 1.45 K.", "Measured on PtBiSe (pyrite type): superconducting temperature 1.45 K."], "ground_state": {"method": "r²SCAN", "program": "dft", "energy_above_hull_meV_per_atom": 0, "magnetic_order": "none"}, "notes_on_the_results": {"notes": ["The anisotropic transition temperature is from equations that let the gap vary over the Fermi surface, and follow the density of states away from the Fermi level. At a quarter of that temperature, the middle 90% of the states at the Fermi level have gaps of 0.073 to 0.115 meV, a spread of 43% of their mean. With a transition under 1 K, that spread is unsure, and isn't among the values.", "With an eighth of the points on the mesh for the Fermi surface, λ comes out 3% lower, and the transition 0.1 K lower. The full mesh's density of states is within 3% of the converged one. The phonons' own mesh wasn't refined. At q = (0.5, 0, 0) and q = (0.5, 0.5, 0.5) in the reciprocal axes of the cell that is given, where a distortion would double the primitive cell, the phonons are merely interpolated, so an instability there could be missed."]}, "run_times": {"this_property": ["r²SCAN single point, 2 runs (12 atoms): 5 s (32 k-points) and 27 s (432 k-points) on 4 vCPUs.", "r²SCAN relaxation (12 atoms, 128 k-points, 2 steps): 14 s on 4 vCPUs (Intel Xeon).", "r²SCAN DFPT electron–phonon coupling with its ground state, Boltzmann resistivity and Eliashberg equations (12 atoms, 108 k-points, 4-point q-mesh, 2,048-point fine k- and q-mesh): 29 min on 60 vCPUs (Intel Xeon).", "Together these used 29 vCPU-hours."]}}